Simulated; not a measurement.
{"step": "SiCl3CH3* → CH3* + SiCl3*", "face": "Co(0001)", "about": "Part of a network of reactions for the thermal atomic layer deposition of Co on itself. The slab was cut from the crystal at rev-vdW-DF2's lattice (a = 2.478, c = 4.003 Å), and is 6.0 Å thick, with its lowest 50% of atoms held. It's a magnet in rev-vdW-DF2, with up to 1.7 μB on an atom, and the learned potentials that proposed its structures take no spin. In rev-vdW-DF2's tests of this slab with Cl, CO and an adatom, a finer k-mesh than the energies' moved an energy of adsorption by up to 0.02 eV (1.2%), a wider cell (where the site was the same) by 0.01 eV (0.7%), and more held layers by 0.02 eV (0.9%), where the percentages are of those energies' mean size. r²SCAN+rVV10 makes the clean slab a stronger magnet than rev-vdW-DF2 does (1.80 μB an atom against 1.67), and can stand apart on it: counted from CH₄ and H₂, it puts a C atom 0.67 eV higher, against at most 0.13 on the pure metals without spin.", "method": "Plane-wave PAW DFT in our DFT code. rev-vdW-DF2 made the structures and vibrations, from starts that learned potentials proposed, and r²SCAN+rVV10, optB88-vdW and RPBE are single points on those structures. optB88-vdW is close kin to rev-vdW-DF2, so their agreement shows little, and RPBE has no dispersion, so it binds large fragments too weakly. A star marks what is adsorbed. Each fragment is alone in its cell on a clean face, where a film that grows is crowded and rough. Energies are electronic, with no zero-point energy unless they say so. The slab is Co64, with its lowest 32 atoms held, in a cell of 0.85 nm² by 25 Å, with a dipole correction. Its k-mesh is 2×2 shifted for structures and 3×3 shifted for energies, which are extrapolated from a Gaussian smearing of 0.2 eV. Each energy had a search for lower electronic states. rev-vdW-DF2's also tested for a magnet, and the other methods have spin only where it found one. Wavenumbers are with the slab held still, so by the reduced mass the stretch of a bond to one of its atoms is too low, by up to about half where that atom is much the lighter. Reactants and products are each at their lowest found, and apart, from runs that aren't among those timed here. For a metal complex that any cycle doses, a whole silane, H2, O2, O3 and N2O, that is only among the forms in which it lands from the gas. Free molecules and solids were relaxed in rev-vdW-DF2 too, in cells and meshes of their own, and each method has one cutoff for them and the slab. Atoms count as bonded within 1.22 times the sum of their covalent radii plus 0.1 Å, and hollows of different stacking aren't told apart.", "search": "The learned potential PET-MAD began 36 scans and 80 guesses with the bonds half made, and refined the lowest. Another learned potential climbed from 32 copies of the lowest tops. DFT tried 2 of the lowest paths, and a lower one may exist. Moves between sites and conformers are taken to be faster than the step. One calculator jumped between all these structures, which is the likely cause of any warning on its trajectory's energy.", "known_errors": ["Against 15 barriers of small molecules on Ru, Rh, Ir and NiAl, derived from measurements (three are those of functionals that match molecular beams, one of them RPBE), the mean absolute error was 0.41 eV (46% of the mean size) in rev-vdW-DF2, 0.50 (55%) in r²SCAN+rVV10, 0.35 (39%) in optB88-vdW and 0.16 (18%) in RPBE. On average rev-vdW-DF2 put the 7 from the gas 0.56 eV (77%) too low, the 5 splittings on the surface 0.29 eV (31%) too low and the 3 recombinations 0.28 eV (22%) too high. In rev-vdW-DF2, 29 differences between them of over 0.2 eV (0.87 on average) were 58% off, and 86% had the right sign. So rev-vdW-DF2 missed our pass mark (0.2 eV and 25%, with differences under 50% off and 85% right in sign). RPBE met it. Trends between faces are barely tested. No measured case had a halogen, a precursor or a large ligand, or was on Mo or a silicide.", "A random 162 steps were searched again on PET-MAD alone, about three times as hard and from another seed. In rev-vdW-DF2 its top was over 0.1 eV lower (about 14% of a typical barrier) in 24, and that much higher in 11. Only 10 of the lower ones were converged saddles that lead to the products, and those were at most 0.5 eV lower.", "As a test of the program alone, VASP made r²SCAN+rVV10 single points on the same structures for 1099 steps of smaller fragments without spin. Its barriers differed from our DFT code's by a mean 0.004 eV (0.6% of their mean size), and by at most 0.03."], "outcome": "On the lowest proposed path DFT couldn't converge this step's saddle, so the barrier is only an estimate, which may be too high or too low. The top is no stationary point: DFT relaxed it with its reacting coordinates held where PET-MAD's path was highest, and with springs on any other bond within the adsorbate that was about to part. Its distances from the slab were held too, as a first relaxation slid away from that point or was otherwise unsound. ", "reaction_energy_eV": {"rev-vdW-DF2": -0.78, "r²SCAN+rVV10": -0.81, "optB88-vdW": -0.57, "RPBE": -0.04, "range": "0.77 eV, 140% of their mean size (0.24 eV without RPBE)", "signs": "agree"}, "in_rev-vdW-DF2": {"apart": {"SiCl3CH3*": "no bond to the slab", "CH3*": "C to 3 Co", "SiCl3*": "Cl to 1 Co (×2); Si to 3 Co"}, "at_the_top": {"bonds_to_the_slab_Å": {"C1–Co(s)": [2.11], "H2–Co(s)": [1.67], "Si5–Co(s)": [2.67], "Cl6–Co(s)": [2.29], "Cl8–Co(s)": [2.29]}, "own_bonds_Å": {"C1–H2": 1.2, "C1–H3": 1.1, "C1–H4": 1.1, "C1–Si5": 1.88, "Si5–Cl6": 2.11, "Si5–Cl7": 2.11, "Si5–Cl8": 2.11}, "bader_charge_e": -0.28, "bader_charges_e": {"C1": -0.86, "H2": 0.0, "H3": 0.07, "H4": 0.07, "Si5": 2.58, "Cl6": -0.7, "Cl7": -0.72, "Cl8": -0.7}, "work_function_eV": {"clean": 5.21, "with_it": 4.82}, "d_band_centre_of_the_bonded_atoms_when_clean_eV": -1.39, "moment_of_the_cell_μB": {"clean": 106.89, "with_it": 105.78}, "largest_move_of_a_slab_atom_Å": 0.25, "wavenumbers_cm-1": "73i 22 35 39 77 88 156 167 222 228 284 350 395 445 465 654 696 897 1152 1324 1463 1720 2920 2975"}}, "notes": ["SiCl3CH3* is taken as it lands from the gas, with no full bond from its Si to the slab. A form with one may be much lower, and may be the one in which it lands on another face.", "Past the top further bonds part, to give CH3* + SiCl* + 2 Cl*, so the path doesn't end at the equation's products, and any backward rate follows only from detailed balance.", "In RPBE the reactant lies above the free molecule at this structure, so that method's rates here mean little."], "run_times": ["a search for a fragment's poses with the learned potential PET-MAD (72 atoms): 702 s on 16 vCPUs (AMD EPYC).", "a search for a step's saddles with the learned potential PET-MAD (72 atoms): 4,873 s on 16 vCPUs (Intel Xeon).", "rev-vdW-DF2 search for a saddle and its ends in our DFT code, with the learned potential PET-MAD choosing the steps (72 atoms): 11,831 s on 16 vCPUs (Intel Xeon).", "rev-vdW-DF2 relaxation of a slab in our DFT code (64 atoms): 82 s on 16 vCPUs (Intel Xeon).", "rev-vdW-DF2 single point on a slab in our DFT code, with a search for lower electronic states, 3 runs (64 to 72 atoms): 125 to 431 s each on 16 vCPUs (AMD EPYC, Intel Xeon).", "r²SCAN+rVV10 single point on a slab in our DFT code, with a search for lower electronic states, 2 runs (64 to 72 atoms): 301 to 642 s each on 16 vCPUs (AMD EPYC).", "optB88-vdW single point on a slab in our DFT code, with a search for lower electronic states, 2 runs (64 to 72 atoms): 136 to 293 s each on 16 vCPUs (AMD EPYC, Intel Xeon).", "RPBE single point on a slab in our DFT code, with a search for lower electronic states, 2 runs (64 to 72 atoms): 103 to 169 s each on 16 vCPUs (AMD EPYC).", "searches for saddles and their ends with a learned potential, and not DFT (72 atoms): 25 s on one shared H100.", "rev-vdW-DF2 relaxation of a held top in our DFT code, with the learned potential PET-MAD choosing the steps (72 atoms): 159 s on 16 vCPUs (AMD EPYC).", "rev-vdW-DF2 force constants of an adsorbate by finite differences in our DFT code, 2 runs (72 atoms): 897 to 1,502 s each on 16 vCPUs (Intel Xeon)."]}